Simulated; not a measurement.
{"formula": "In2Sn2Te5", "space_group": "C2/m", "property": "point defect", "of": {"defect": "Te vacancy", "site_is_one_of": [["Te", "2a", 0, 0, 0], ["Te", "4i", 0.1829, 0, 0.812], ["Te", "4i", 0.3965, 0, 0.5833]]}, "method": {"name": "r²SCAN+rVV10 supercell at one k-point, searched from several starting structures in PBEsol, corrected for its size, and set against HSE06's band edges", "program": "VASP 6.6.1, with our DFT code for the band edges and the permittivity, and pydefect 0.10.1 for the correction", "known_error": "Seven anion vacancies' levels were 0.6 eV from measured ones on average; formation energies were 0.5 eV off for Schottky and Frenkel pairs, nearly all in halides, and a like calculation of neutral oxygen vacancies was 0.8 eV off."}, "caution": "Some of these results are doubtful; see the notes after them.", "structure": {"cell": {"a": 15.241, "b": 4.433, "c": 11.533, "beta": 123.96}, "sites": [["In", "4i", 0.217, 0, 0.6023], ["Sn", "4i", 0.4007, 0, 0.0739], ["Te", "2a", 0, 0, 0], ["Te", "4i", 0.1829, 0, 0.812], ["Te", "4i", 0.3965, 0, 0.5833]], "relaxed_in": "r²SCAN+rVV10", "starting_structure": "a calculated one from the Alexandria database"}, "values": {"stable_charges": null, "transition_levels": null, "formation_energy_with_fermi_level_at_valence_band_top_eV": null, "formation_energy_with_fermi_level_in_mid_gap_eV": null}, "ground_state": {"method": "r²SCAN+rVV10", "program": "our DFT code", "energy_above_hull_meV_per_atom": 98, "magnetic_order": "none"}, "notes_on_the_results": {"notes": ["Charges from +2 to 0 were calculated, in a supercell of 54 atoms whose images lie 11.7 Å apart. There, at one mean-value k-point, away from Γ, VASP relaxed eight defect structures with PBEsol, and then, with r²SCAN+rVV10, the best at each charge that the defect held. A relaxation stops, often at its first step in the second functional, once it is predicted to gain under 4 meV more in the first or 8 meV in the second, and that gain is counted. One that runs out of steps may have up to 50 meV left. The size correction (after Kumagai and Oba) uses a static permittivity taken as 22 to 54 by axis. In our DFT code's perturbation theory with r²SCAN a polar vibration is too near zero in frequency to fix the permittivity, and that vibration is taken as real and very soft. That functional gives this crystal a direct gap of only 0.17 eV, so the permittivity is a rough one, from a coarse k-mesh that avoids the points of high symmetry.", "The band edges are HSE06's, by our DFT code, 0.3 eV apart. Aligned by the mean electrostatic potential, HSE06's valence-band top lies 0.08 eV below r²SCAN+rVV10's, and its conduction-band bottom 0.12 eV above r²SCAN+rVV10's, whose gap is 0.14 eV with the supercell's settings. These values leave out spin–orbit coupling, which narrows the ground state's gap by 0.03 eV. Unless it is said below, a deep level stays put while those edges move, so its depth changes by that edge's shift.", "The defect's levels aren't settled, since at a charge of 0 the whole cell rearranged. Started from the same rearrangement, the perfect supercell falls by 1.35 eV in PBEsol, so at the search's rough settings the crystal itself isn't stable.", "The study goes on without counting those runs of the defect, so none of the numbers below is settled. That leaves no calculated state at a charge of 0, though one there may be stable. It may lie far lower, so any formation energy below may be far too high, and any charge beyond those that were calculated is a guess. As the Fermi level rises through the gap, the defect's charge goes from +2 to +1, then 0. (+2/+1) is shallow: no deeper state of its electron was found, and a hydrogen-like model with a calculated band mass of 0.29 free-electron masses binds it by roughly 0.01 eV. (+1/0) isn't settled: at a charge of 0, a state that holds its electron may be missing. It isn't known whether the defect can turn negative.", "At a charge of +2, its 4 nearest Sn (at first 3.06 Å away) move about 0.2 Å outwards.", "Formation energy, not settled: 1.33 eV with the Fermi level in mid-gap (0.99 eV at the valence-band top and 1.64 eV or less at the conduction-band bottom), under the conditions of growth that favour the defect most, with a chemical potential, counted from the element at 0 K, of −0.28 eV for Te, in equilibrium with solid In₂Te₃ from our own calculations and solid In₇Te₁₀ from the Materials Project. Under the conditions that favour it least, it costs 0.20 eV more. These energies put the crystal 98 meV per atom above its competing phases of other formulas, so it is taken as level with them, which narrows the chemical potentials' range or fixes them.", "At a charge of 0 at least one starting structure didn't settle, or rearranged the whole cell, and is left out. It didn't settle on every site, so a lower one may have been missed.", "These further numbers aren't settled. A state at a charge of 0 isn't counted, since the whole cell rearranged. If it is counted, then by r²SCAN+rVV10's own states, at +2 and 0, the charge is 0 throughout the gap. A rearranged cell's energy may include the 1.35 eV that the perfect supercell gains too. The formation energy in mid-gap is then 0.35 eV, under the conditions of growth that favour the defect most.", "The remaining notes are on the crystal's structure and ground state.", "In r²SCAN+rVV10, a gap as narrow as this crystal's is often half the real one, or less."]}, "run_times": {"this_property": ["Our DFT code, r²SCAN single point, 2 runs (9 atoms): 9 s (30 k-points) and 18 s (120 k-points) on 4 vCPUs (AMD EPYC).", "Our DFT code, r²SCAN single point with band energies, 2 runs (9 atoms, 81 k-points): 8 s (bands at 58 k-points) and 15 s (bands at 132 k-points) on 16 vCPUs (AMD EPYC).", "Our DFT code, r²SCAN single point with band energies, 2 runs (9 atoms, 81 k-points): 15 s (bands at 22 k-points) and 26 s (bands at 4 k-points) on 4 vCPUs.", "Our DFT code, HSE06 single point with band energies, 3 runs (9 atoms, 60 k-points): from 4.7 min to 6.1 min (both of those: bands at 5 k-points) on 16 vCPUs (Intel Xeon), summing to 16 min.", "Our DFT code, r²SCAN DFPT permittivity and Born charges with their ground state (9 atoms, 30 k-points): 6.3 min on 16 vCPUs (Intel Xeon).", "Our DFT code, r²SCAN DFPT Γ-point phonons with their ground state (9 atoms, 30 k-points): 11 min on 16 vCPUs (Intel Xeon).", "pydefect, finite-size charge corrections, 6 runs: 2 s each on 4 vCPUs, summing to 12 s.", "Its runs, timed or not, include those on the perfect crystal, and any on an element, but not those behind its hull of competing phases."]}}